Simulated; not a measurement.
{"property": "XPS core-level shifts at a defect", "host": "monoclinic ZrO₂", "formula": "ZrO2", "space_group": "P2_1/c", "defect": "Ge on a site of Zr next to a vacancy of O", "symbol": "Ge_Zr–v_O(-2)", "charge": -2, "series": ["Core-level shifts of Ge in monoclinic ZrO₂", "Core-level shifts of the host's atoms around a guest on a site of Zr next to a vacancy of O in monoclinic ZrO₂"], "method": "Every value is calculated by DFT, and not measured, in the plane-wave PAW program VASP 6.6.1. The cell has 144 sites, on a lattice from r²SCAN in our DFT code, with one mean-value k-point, a cutoff of 410 eV, a finer grid for the density than usual and the PAW files Ge_d_GW, O and Zr_sv. The start is the lowest state of this charge in an earlier search of many sites, shapes and spins, in r²SCAN and HSE06. Its relaxation is in the meta-GGA r²SCAN, as a closed shell. That state's bonds, charges and core levels are used to choose at most three atoms, within 5.5 Å of the defect. On that structure, r²SCAN, the screened hybrid HSE06 and the GGA PBEsol give each one's binding energy as the difference of two total energies (ΔSCF), without and with a whole core hole. Its electron leaves the cell, the valence electrons relax, and the atoms and the other core electrons are held. The hole has no spin, and there is no spin–orbit coupling. Such an energy holds a constant of the PAW file, so only its shift is given, from a reference in the same supercell. Our own code aligns each cell with the perfect one by its far atoms' core levels, and takes out the potential of a charged defect's images, as Kumagai and Oba's point charges (Phys. Rev. B 89, 195205) in the crystal's calculated static permittivity. Bader charges are from critic2, with the smooth valence density summed in the whole density's basins, so they can differ from all-electron ones. The warm-ups start from neutral atoms' density, which in a charged cell draws a harmless warning from VASP's mixer (BRMIX).", "definitions": "A positive shift is to a higher binding energy. It's that between two peaks of one sample, with one Fermi level, in the limit of few defects. A defect that moves the Fermi level also moves all the peaks together, which isn't counted. A charged defect's own potential is counted, with no screening by free carriers or by a nearby defect of the other sign. The initial-state part is from the Kohn–Sham core level in the ground state, and the screening part is the rest, which is negative where the electrons screen the hole better than at the reference. The final state is the one that an SCF with a closed shell reached, and there are no satellites, widths or intensities. Few atoms lie beside a dilute defect, so a shift doesn't show that its peak could be seen. A small v is a vacancy.", "lab_check": "This method missed its lab check, whose mark was a mean miss of 25%. On 36 shifts of a host's atom with one or two known bonds changed, r²SCAN's mean miss was 0.63 eV, or 56% of the measured shifts' mean size (59% in HSE06 and 52% in PBEsol). Of the 34 that were measured at 0.3 eV or more, it gave 33 the right sign and 1 almost no shift, but it gave the smaller shift of Si–H in silicon the wrong sign. All are lines of O, C, Si, Ge or As, so no metal's line was checked, and none was measured at a lone defect in a bulk crystal. They are of the same bond at a surface, at an interface or in a film, where its strain, screening and charge differ. Our shift was too large in 13 of the 14 where our defect was charged (mostly O–H), and too small in 15 of the 22 where it was neutral. On 6 shifts between two forms of a guest, mostly in heavily doped or implanted samples, r²SCAN's mean miss was 2.55 eV (89%), with every sign right. Most of that miss is from two shifts in SiO₂ between forms of opposite charge, which it made about 2.5 times too large.", "known_error": "In our tests in r²SCAN, a cell about twice as large moved 35 shifts at 16 charged defects by a mean 0.02 eV (1.5% of their mean size) and at most 0.08, and 12 shifts at 6 neutral ones by a mean 0.04 eV (6%) and at most 0.15, at a deep defect in silicon. A cutoff of 600 eV with harder PAW files for the light elements moved 20 shifts by a mean 0.01 eV (0.7%). Like atoms' core levels in the perfect cells differ by up to 0.04 eV, and mostly by under 0.01, so a shift of under 0.1 eV means little. Searching 61 defects again, with three times the random moves, found a lower state at 7 of their 183 stable charges (4%).", "notes": ["Any electrons in the empty site are counted in its neighbours' Bader charges, and can be shared out unevenly among like atoms, so only their sum is reliable."], "lines": [{"line": "Ge 2p", "atom": "Ge1", "which": "the defect's own Ge", "neighbours_in_r²SCAN": "2 O at 1.96 to 1.98 Å", "Bader_charge_in_r²SCAN_e": 0.65, "against": "the line of Ge_Zr(0) in the same crystal", "shift_eV": {"r²SCAN": -3.22, "HSE06": -3.33, "PBEsol": -2.87}, "agreement_between_methods": "The three methods agree on the sign. They span 0.46 eV, or 15% of their mean size.", "parts_in_r²SCAN_eV": {"initial_state": -2.56, "screening": -0.66}, "alignment_and_images_included_in_r²SCAN_eV": -0.33, "reference_sites_in_r²SCAN": [{"neighbours": "6 O at 1.86 to 2.18 Å", "Bader_charge_e": 2.47}]}, {"line": "O 1s", "atom": "O2", "which": "the O whose bonds the defect changes most, or one of several such, which is on or near a site of its own, 2.0 Å from the nearest part of the defect", "neighbours_in_r²SCAN": "1 Ge at 1.96 Å and 2 Zr at 2.02 to 2.14 Å", "Bader_charge_in_r²SCAN_e": -1.3, "against": "the line of O on the same kind of site in the perfect crystal", "shift_eV": {"r²SCAN": -0.53, "HSE06": -0.6, "PBEsol": -0.49}, "shift_from_the_mean_line_of_all_its_sites_eV": {"r²SCAN": -0.76, "HSE06": -0.85, "PBEsol": -0.71}, "agreement_between_methods": "The three methods agree on the sign. They span 0.11 eV, or 20% of their mean size.", "parts_in_r²SCAN_eV": {"initial_state": -0.37, "screening": -0.16}, "alignment_and_images_included_in_r²SCAN_eV": -0.42, "reference_sites_in_r²SCAN": [{"share": 0.5, "neighbours": "4 Zr at 2.15 to 2.27 Å", "Bader_charge_e": -1.36, "shift_from_the_mean_eV": 0.22}, {"is_this_atom's": true, "share": 0.5, "neighbours": "3 Zr at 2.05 to 2.16 Å", "Bader_charge_e": -1.3, "shift_from_the_mean_eV": -0.22}]}, {"line": "Zr 3d", "atom": "Zr5", "which": "the Zr whose bonds the defect changes most, or one of several such, which is on or near a site of its own, 2.2 Å from the nearest part of the defect", "neighbours_in_r²SCAN": "6 O at 2.05 to 2.30 Å", "Bader_charge_in_r²SCAN_e": 2.39, "against": "the line of Zr in the perfect crystal", "note": "With the hole the far atoms feel only part of the charge that they do of a hole in the perfect crystal (73% in r²SCAN and 69% in PBEsol). So some charge may have fallen towards that hole, or another final state may lie close by, and this shift is less sure.", "shift_eV": {"r²SCAN": -1.53, "HSE06": -1.73, "PBEsol": -1.36}, "agreement_between_methods": "The three methods agree on the sign. They span 0.37 eV, or 24% of their mean size.", "parts_in_r²SCAN_eV": {"initial_state": -0.82, "screening": -0.71}, "alignment_and_images_included_in_r²SCAN_eV": -0.42, "reference_sites_in_r²SCAN": [{"neighbours": "7 O at 2.05 to 2.27 Å", "Bader_charge_e": 2.67}]}], "structure_in_r²SCAN": {"shape": "One Ge lies 0.65 Å from a 7-fold site of Zr, with 2 O at 1.96 to 1.98 Å. A 3-fold site of O is empty, 1.46 Å from the Ge. The empty site of O is of kind 2 of 2, which has 3 Zr at 2.05 to 2.16 Å in the perfect crystal.", "largest_force_eV_per_Å": 0.03, "triplet_above_the_closed_shell_at_this_structure_and_k_point_eV": 0.74, "nearest_and_most_shifted_atoms": {"columns": "atom, x, y and z (Å from the defect's middle), Bader charge (e), and initial-state shift (eV; Ge 2p, O 1s and Zr 3d) from its own site in the perfect crystal, or for one of the defect's own atoms from its reference", "rows": ["Ge1 0.549 -0.472 0.105 +0.65 -2.56", "O2 -0.101 -2.128 0.933 -1.30 -0.37", "O3 0.351 -1.294 -1.682 -1.30 -0.09", "Zr4 -1.724 1.961 0.582 +2.44 -0.22", "Zr5 -1.348 -0.206 -2.085 +2.39 -0.82", "O6 -2.827 0.952 -1.034 -1.39 -0.03", "O7 1.987 1.024 1.775 -1.30 -0.86", "O8 -0.940 1.271 2.449 -1.32 -0.15", "O9 2.419 1.074 -1.103 -1.30 -0.68", "O10 -0.133 1.335 -2.682 -1.33 -0.17", "O11 0.026 3.003 0.828 -1.32 -0.18", "O12 2.427 -1.791 1.966 -1.31 -0.85", "O13 2.940 -1.855 -0.967 -1.32 -0.90", "O14 -2.438 -1.780 -0.819 -1.37 -0.26", "O15 -3.303 0.865 1.585 -1.37 -0.22", "Zr16 0.761 -2.760 2.782 +2.66 -0.42", "Zr17 3.816 -0.193 -1.997 +2.67 -0.47", "Zr18 2.973 -0.189 3.199 +2.65 -0.48", "O19 4.324 1.223 2.468 -1.30 -0.53"]}, "references": {"Ge_Zr(0)": "One Ge lies on a 7-fold site of Zr, with 6 O at 1.86 to 2.18 Å."}, "primitive_cell_Å": ["5.1534 0.0000 -0.0098", "0.0000 5.2249 0.0000", "-0.8617 0.0000 5.2606"], "supercell_matrix": [[-1, -2, -1], [1, -2, 1], [-2, 1, 1]], "nearest_image_Å": 12.5}, "run_times": ["r²SCAN relaxation in VASP, with core levels and a triplet's single point, 2 runs (143 to 144 atoms): 1,306 to 1,751 s each on 16 vCPUs (AMD EPYC).", "r²SCAN relaxation of the perfect cell in VASP, with core levels (144 atoms): 244 s on 16 vCPUs (Intel Xeon).", "r²SCAN single point in VASP, and its Bader charges in critic2, 3 runs (143 to 144 atoms): 326 to 491 s each on 16 vCPUs (AMD EPYC, Intel Xeon).", "r²SCAN single points without a core hole and with each, in VASP, from a semilocal warm-up, 4 runs (143 to 144 atoms): 432 to 1,616 s each on 16 vCPUs (AMD EPYC, Intel Xeon).", "HSE06 single point without a core hole, in VASP, from a semilocal warm-up, 3 runs (143 to 144 atoms): 681 to 1,548 s each on 16 vCPUs (AMD EPYC, Intel Xeon).", "HSE06 single point with a core hole, in VASP, from a semilocal warm-up, 7 runs (143 to 144 atoms): 877 to 1,689 s each on 16 vCPUs (AMD EPYC, Intel Xeon).", "PBEsol single points without a core hole and with each, in VASP, from a semilocal warm-up, 4 runs (143 to 144 atoms): 310 to 696 s each on 16 vCPUs (AMD EPYC).", "PBEsol single point without a core hole, in VASP, from a semilocal warm-up (144 atoms): 203 s on 16 vCPUs (AMD EPYC)."]}